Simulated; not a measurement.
{"formula": "CsPaSe3", "space_group": "Pm-3m", "property": "refractive index and optical absorption", "method": {"name": "r²SCAN with spin–orbit coupling, by independent particles, with the shift that would give HSE06's gap without the coupling, and without excitons, local fields or phonons", "program": "dft", "known_error": "In our tests it missed 15 measured gaps of compounds of Tl, Pb or Bi by 0.4 eV on average, mostly too low, and eight refractive indices were 4% too high."}, "notes": ["Each transition is smeared by 0.1 eV, which limits how well an onset is placed.", "r²SCAN misplaces the f levels of Pa, so the transitions from or to them are unreliable.", "The remaining notes are on the crystal's structure and ground state.", "Few compounds of Pa have been made, so a missing competing phase is likelier than usual.", "With spin–orbit coupling a gap in r²SCAN+rVV10 is usually too narrow, so it needn't be nearer the real one than the gap without."], "caution": "Some of these results are doubtful; see the notes after them.", "values": {"refractive_index_at_long_wavelengths": 2.87, "electronic_permittivity": 8.25, "refractive_index_at_589_nm": 3.1, "abbe_number": null, "onset_of_direct_absorption_at_1_per_μm_eV": 1.24, "onset_above_band_gap_eV": 0.0, "onset_of_direct_absorption_at_10_per_μm_eV": 1.39, "direct_absorption_at_589_nm_per_μm": 21, "efficiency_of_an_ideal_solar_cell_0.5_μm_thick_by_direct_absorption_percent": 32.9}, "structure": {"cell": {"a": 5.495}, "sites": [["Cs", "1a", 0, 0, 0], ["Pa", "1b", 0.5, 0.5, 0.5], ["Se", "3c", 0, 0.5, 0.5]], "relaxed_in": "r²SCAN+rVV10", "starting_structure": "a calculated one from the Open Quantum Materials Database"}, "ground_state": {"method": "r²SCAN+rVV10", "program": "dft", "energy_above_hull_meV_per_atom": 0, "magnetic_order": "none"}, "notes_on_the_results": {"notes": ["Every transition is moved up by 0.50 eV, which without the coupling would make the least direct gap 1.58 eV, as in HSE06. The coupling narrows r²SCAN's least direct gap by 0.34 eV, to 0.74 eV, which the shift makes 1.24 eV. It narrows r²SCAN's band gap by 0.34 eV, and the same change turns the 1.58 eV in HSE06 into 1.24 eV.", "Up to 8 eV, the mean ε₂, smoothed by 0.1 eV, has 5 peaks, of which the lowest in energy and the most prominent are 5.4 at 1.5 eV, 6.3 at 2.2 eV, 7.5 at 3.7 eV and 6.2 at 5.5 eV.", "Light of 589 nm lies above the direct gap, so the index there is the real part of a complex one, which we haven't tested and which can change fast with the wavelength. The index doesn't rise from 656 nm to 486, where it is 2.99 and 2.55, so it has no Abbe number.", "Sunlight (AM1.5G) offers 38.1 mA/cm² above the band gap of 1.24 eV, of which a film 500 nm thick on a mirror, with no reflection at its front, absorbs 37.8. With only the radiative loss of a perfect absorber with that gap, a film's efficiency would be 32.9%.", "Without the coupling, by the same functional and shift, absorption would reach 1 per μm at 1.58 eV, which is at its band gap of 1.58 eV; at 589 nm the absorption would be 28 per μm and the index 2.66; a film's efficiency would be 30.9%.", "The remaining notes are on the crystal's structure and ground state.", "At its size, the gap in r²SCAN+rVV10 is typically 20 to 40% too narrow, by our tests, and can be under half the real one."]}, "run_times": {"this_property": ["r²SCAN single point, 2 runs (5 atoms): 5 s (54 k-points) and 5 s (256 k-points) on 4 vCPUs (Intel Xeon).", "r²SCAN single point with band energies, 2 runs (5 atoms, 54 k-points): 4 s (bands at 9 k-points) and 12 s (bands at 36 k-points) on 4 vCPUs (Intel Xeon).", "HSE06 single point with band energies (5 atoms, 5×5×5 k-mesh, bands at 3 k-points): 52 s on 16 vCPUs (Intel Xeon).", "r²SCAN+SOC single point with band energies (5 atoms, 54 k-points, with a search for the band edges over many further k-points): 5 s on 16 vCPUs (Intel Xeon).", "r²SCAN+SOC single point with independent-particle optics (5 atoms, 256 k-points, 32,000-point k-mesh for the optics, 84 empty bands): 25 min on 16 vCPUs (AMD EPYC).", "r²SCAN single point with independent-particle optics (5 atoms, 256 k-points, 32,000-point k-mesh for the optics, 77 bands): 27 s on 16 vCPUs (AMD EPYC).", "r²SCAN single point with independent-particle optics (5 atoms, 5×5×5 k-mesh, 77 bands, k·p interpolation between the k-points): 21 s on 4 vCPUs (Intel Xeon).", "Together these used 7.0 vCPU-hours."]}}